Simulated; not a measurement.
{"film": "amorphous In–Ga oxide (In:Ga = 3:1)", "defect": "none", "method": "Plane-wave PAW DFT in VASP 6.6.1, with the potentials In_d, Ga_d_GW, Zn, O and H, at 450 eV, in a periodic amorphous cell of about 72 metal atoms, made self-consistent at the one k-point (¼, ¼, ¼). Each run begins with a rough one in PBEsol, which in a charged cell gives a BRMIX warning, as it starts from neutral atoms. Every run is a single point at a structure that r²SCAN relaxed in our DFT code, in a cell that a learned potential had quenched. r²SCAN and LAK are meta-GGAs, and HSE06 is a screened hybrid. A shift is a core electron's binding energy, as XPS sees it, less its element's mean in the perfect cell. An initial-state shift has no hole, and is that of the depth of r²SCAN's 1s level, for the metals too. A shift with the hole comes from the cost in total energy of taking an electron from one atom's O 1s, In 3d, Ga 2p or Zn 2p shell and out of the cell, while the valence electrons relax, without spin, and the atoms and the other core electrons are held. That cost less the 1s level's depth is set against its mean over eight O, or two atoms of that metal, drawn at random from the perfect cell, and the difference is added to the initial-state shift. So a cell's drawn atoms of one element have the same mean shift in every method, and the methods' agreement on the metals is partly by construction. The crystals were relaxed in r²SCAN in VASP, and then run likewise. In, Ga and Zn count as bonded to O within 2.65, 2.35 and 2.5 Å, and to H within 2.45, 2.2 and 2.25, and H to O within 1.3.", "film's_making": "The film is modelled by 8 cubic, periodic and stoichiometric cells of 180 atoms, with no surface and no hydrogen of their own. A learned potential cooled each from a melt, at 10 K/ps from 1,900 to 700 K, at no pressure. r²SCAN relaxed the cells to zero pressure, though a cube keeps a shear stress of about 1 GPa, and aged them: it put a vacancy (neutral, and +2) or a proton at each O, or a hydride beside each metal atom, relaxed, undid that and relaxed again, and kept any form that was over 0.04 eV lower with no O–O or metal–metal bond. A wider search can still find lower ones. A sputtered or ALD film isn't made so, and its structure may differ.", "known_errors": "An initial-state shift can have the wrong sign beside a defect: in our first 450 or so defects, r²SCAN's hole added 0.4 to 1.0 eV at a hydroxyl, and took 0.3 to 1.0 eV from a metal with trapped electrons, 0.2 ± 0.1 from a hydride's metal and 0.1 ± 0.2 from an O beside a vacancy. Beside a charged defect that was alone, with no free carriers, the shifts would be roughly 0.2 eV higher for each positive charge and lower for each negative one, which can be 100% of them, and that isn't added. The few drawn atoms leave the zero of the shifts with a hole unsure by about 0.04 eV, or 8% of a shift of 0.5 eV. In five defects' cells, a cutoff of 600 eV or four k-points moved r²SCAN's shifts by at most 0.01 eV, or 2% of their mean size. Between gases, such shifts were within about 5% of those of PySCF with all electrons, though each metal had only two or three gases. No larger cell was tried, and no second code has repeated a film.", "lab_check": "Against hydroxyls' measured O 1s shifts in eight crystalline hydroxides and oxyhydroxides, r²SCAN's were 14% (0.16 eV) off on average, mostly too small, which passes our bar of 25%. LAK's and HSE06's were 12% off. In amorphous InGaZnO₄, ZnGa₂O₄ and ZnAl₂O₄, seven separations of O 1s from a metal's line, less the same in that metal's own oxide, were 92% (0.23 eV) off in r²SCAN, which misses that bar, though the sources themselves scatter by 0.1 to 0.3 eV. The shifts of metal–metal bonds in GaSe and InSe had the right sign and were 33% too small, but are too few for a test. No shift at a vacancy or a hydride was checked.", "series": "XPS shifts: perfect cells of amorphous In–Ga oxide (In:Ga = 3:1)", "cell": {"name": "cell 4", "atoms": "In54 Ga18 O108", "side_Å": 13.26, "film's_density_g/cm³": 6.51}, "atoms": [{"line": "In 3d of atom 22", "neighbours": "O at 2.10, 2.12, 2.15, 2.19, 2.22 and 2.41 Å; nearest metal Ga at 2.95 Å", "initial-state_shift_in_r²SCAN_eV": -0.18, "shift_with_the_hole_eV": {"r²SCAN": -0.18, "LAK": -0.17, "HSE06": -0.19}}, {"line": "In 3d of atom 40", "neighbours": "O at 2.06, 2.07, 2.11, 2.19 and 2.26 Å; nearest metal Ga at 3.04 Å", "initial-state_shift_in_r²SCAN_eV": 0.15, "shift_with_the_hole_eV": {"r²SCAN": 0.14, "LAK": 0.14, "HSE06": 0.16}}, {"line": "Ga 2p of atom 67", "neighbours": "O at 1.83, 1.87, 1.89, 1.89 and 2.21 Å; nearest metal In at 2.82 Å", "initial-state_shift_in_r²SCAN_eV": 0.03, "shift_with_the_hole_eV": {"r²SCAN": 0.04, "LAK": 0.05, "HSE06": 0.04}}, {"line": "Ga 2p of atom 71", "neighbours": "O at 1.78, 1.83, 1.87 and 1.88 Å; nearest metal In at 3.01 Å", "initial-state_shift_in_r²SCAN_eV": 0.06, "shift_with_the_hole_eV": {"r²SCAN": 0.05, "LAK": 0.04, "HSE06": 0.05}}, {"line": "O 1s of atom 80", "neighbours_(and_how_many_O_each_metal_has)": "Ga at 1.88 Å (4 O), In at 2.06 Å (6 O), In at 2.10 Å (5 O)", "initial-state_shift_in_r²SCAN_eV": 0.34, "shift_with_the_hole_eV": {"r²SCAN": 0.43, "LAK": 0.44, "HSE06": 0.46}}, {"line": "O 1s of atom 84", "neighbours_(and_how_many_O_each_metal_has)": "In at 2.07 Å (6 O), In at 2.07 Å (5 O), In at 2.11 Å (6 O)", "initial-state_shift_in_r²SCAN_eV": -0.28, "shift_with_the_hole_eV": {"r²SCAN": -0.35, "LAK": -0.35, "HSE06": -0.35}}, {"line": "O 1s of atom 115", "neighbours_(and_how_many_O_each_metal_has)": "Ga at 1.82 Å (4 O), Ga at 1.91 Å (5 O), In at 2.15 Å (6 O)", "initial-state_shift_in_r²SCAN_eV": -0.52, "shift_with_the_hole_eV": {"r²SCAN": -0.3, "LAK": -0.31, "HSE06": -0.33}}, {"line": "O 1s of atom 130", "neighbours_(and_how_many_O_each_metal_has)": "Ga at 1.94 Å (6 O), In at 2.06 Å (6 O), In at 2.12 Å (6 O)", "initial-state_shift_in_r²SCAN_eV": -0.39, "shift_with_the_hole_eV": {"r²SCAN": -0.4, "LAK": -0.4, "HSE06": -0.41}}, {"line": "O 1s of atom 150", "neighbours_(and_how_many_O_each_metal_has)": "In at 2.12 Å (5 O), In at 2.15 Å (5 O), In at 2.20 Å (5 O), In at 2.27 Å (6 O)", "initial-state_shift_in_r²SCAN_eV": 0.46, "shift_with_the_hole_eV": {"r²SCAN": 0.29, "LAK": 0.28, "HSE06": 0.32}}, {"line": "O 1s of atom 152", "neighbours_(and_how_many_O_each_metal_has)": "Ga at 1.85 Å (5 O), Ga at 1.92 Å (5 O), In at 2.19 Å (6 O)", "initial-state_shift_in_r²SCAN_eV": -0.65, "shift_with_the_hole_eV": {"r²SCAN": -0.52, "LAK": -0.52, "HSE06": -0.55}}, {"line": "O 1s of atom 157", "neighbours_(and_how_many_O_each_metal_has)": "Ga at 1.82 Å (4 O), In at 2.06 Å (5 O), In at 2.22 Å (6 O)", "initial-state_shift_in_r²SCAN_eV": 0.34, "shift_with_the_hole_eV": {"r²SCAN": 0.33, "LAK": 0.35, "HSE06": 0.36}}, {"line": "O 1s of atom 163", "neighbours_(and_how_many_O_each_metal_has)": "In at 2.11 Å (6 O), In at 2.17 Å (6 O), In at 2.17 Å (6 O)", "initial-state_shift_in_r²SCAN_eV": -0.25, "shift_with_the_hole_eV": {"r²SCAN": -0.45, "LAK": -0.46, "HSE06": -0.46}}], "initial-state_shifts_of_all_its_atoms_in_r²SCAN_eV": {"In": {"atoms": 54, "standard_deviation": 0.27, "least": -0.91, "most": 0.57, "mean_by_neighbours,_where_three_or_more_have_them": {"the 20 with 5 O": 0.12, "the 33 with 6 O": -0.08}}, "Ga": {"atoms": 18, "standard_deviation": 0.22, "least": -0.52, "most": 0.36, "mean_by_neighbours,_where_three_or_more_have_them": {"the 10 with 4 O": 0.05, "the 7 with 5 O": -0.09}}, "O": {"atoms": 108, "standard_deviation": 0.33, "least": -0.73, "most": 0.73, "mean_by_neighbours,_where_three_or_more_have_them": {"the 23 with In2Ga": -0.13, "the 5 with In2Ga2": 0.32, "the 17 with In3": -0.18, "the 26 with In3Ga": 0.15, "the 26 with In4": 0.05, "the 9 with InGa2": -0.17}}}, "mean_binding_energy_of_O_1s_less_a_metal_line's,_less_the_same_in_its_crystalline_oxide_eV": {"In 3d, against In₂O₃": {"r²SCAN": -0.02, "LAK": -0.01, "HSE06": -0.04}, "Ga 2p, against β-Ga₂O₃": {"r²SCAN": -0.34, "LAK": -0.3, "HSE06": -0.33}}, "mean_seconds_for_one_hole_on_16_vCPUs,_with_the_last_two_starting_from_r²SCAN's_orbitals": {"the start in PBEsol": 344, "r²SCAN": 532, "LAK": 834, "HSE06": 3122}, "run_times": ["r²SCAN ground state, with core levels and field gradients, in VASP (180 atoms): 552 s on 16 vCPUs (AMD EPYC).", "single points with a core hole in r²SCAN, then LAK, then HSE06, in VASP, 12 runs (180 atoms): 3,625 to 6,030 s each on 16 vCPUs (AMD EPYC, Intel Xeon).", "LAK ground state, with core levels and field gradients, in VASP (180 atoms): 952 s on 16 vCPUs (AMD EPYC).", "HSE06 ground state, with core levels and field gradients, in VASP (180 atoms): 2,835 s on 16 vCPUs (AMD EPYC)."]}